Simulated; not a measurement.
{"material": "Pd(111) on Ti-ended Ti₂AlN(0001) (211 MAX structure)", "family": "metal films on ceramics with which they would react", "design": {"metal": "Pd(111)", "substrate": "Ti2AlN(0001):Ti"}, "interface": "Pd(111) on Ti-ended Ti₂AlN(0001) (211 MAX structure)", "metal_structure": "fcc", "model": "A clean film on a clean face, at 0 K. It is strained to a common cell with at least six of its atoms to a layer, and never to a smaller one or a multiple of that, even where the two lattices match, so it usually meets the face at many different sites. The work of adhesion is the work to part them, or twice the metal's surface energy if that is less. The contact angle follows from it by the Young–Dupré equation.", "method": "r²SCAN+rVV10 with PAW at 450 eV, in the DFT code. The learned potential PET-MAD searched for the face's reconstruction and the film's placing, and DFT relaxed the lowest that it found, with the ceramic's lower half held and the film's outer layers rigid. There is no dipole correction. Each material's crystal and surface energy, and an insulator's band edges, were calculated once beforehand, and aren't among this design's timed runs.", "check_against_measurements": {"summary": "This method failed its check. On 45 pairs that would react, changes in the work of adhesion were 1.3 J/m² from those of liquid drops, mostly read at second hand, where 0.45 was allowed and predicting none gives 0.94. Under half of the large changes had the right sign. The drops' works were divided by 0.78, for temperature. A real drop lies on the products of its reaction, while this film lies on the unreacted crystal. The angle was not scored, and the height and any barrier are unchecked.", "properties": {}}, "warnings": ["This face's ending names its highest atoms, or an ionic crystal's highest cation, which needn't make up its whole outer plane."], "work_of_adhesion_J_per_m2": 3.78, "work_to_part_J_per_m2": 5.72, "work_to_part_before_sides_relax_J_per_m2": 5.84, "work_to_part_by_PET_MAD_J_per_m2": 5.29, "contact_angle_degrees": 0, "metal_surface_energy_J_per_m2": 1.89, "ceramic_surface_energy_mean_of_both_faces_J_per_m2": 2.55, "first_layer_above_highest_ceramic_atom_angstrom": 2.16, "first_layer_to_nearest_ceramic_atom": {"Pd–Al": {"least_angstrom": 6.82, "mean_angstrom": 6.84}, "Pd–Ti": {"least_angstrom": 2.38, "mean_angstrom": 2.46}, "Pd–N": {"least_angstrom": 3.34, "mean_angstrom": 3.53}}, "in_the_top_angstrom_of_a_cell_of_the_bare_face": "1 Ti", "area_angstrom2": 76.4, "film_principal_strains": [0.0389, -0.065], "angle_as_laid_between_film_shortest_in_plane_bond_and_face_shortest_repeat_degrees": 27.5, "k_mesh": [5, 2, 1], "crystals": ["Ti₂AlN is indexed in P63/mmc, with a = 2.971 Å, c = 13.601 Å, as DFT relaxed it. It started from the Materials Project's entry mp-4978, which PET-MAD relaxed first."], "structure_relaxed_by_PET_MAD": {"cell_angstrom": [[-0.0, 5.146, 0.0], [-14.855, 0.0, 0.0], [0.0, 0.0, 31.435]], "elements": ["Al", "Al", "Al", "Al", "Al", "Al", "Al", "Al", "Al", "Al", "Ti", "Ti", "Ti", "Ti", "Ti", "Ti", "Ti", "Ti", "Ti", "Ti", "N", "N", "N", "N", "N", "N", "N", "N", "N", "N", "Ti", "Ti", "Ti", "Ti", "Ti", "Ti", "Ti", "Ti", "Ti", "Ti", "Al", "Al", "Al", "Al", "Al", "Al", "Al", "Al", "Al", "Al", "Ti", "Ti", "Ti", "Ti", "Ti", "Ti", "Ti", "Ti", "Ti", "Ti", "N", "N", "N", "N", "N", "N", "N", "N", "N", "N", "Ti", "Ti", "Ti", "Ti", "Ti", "Ti", "Ti", "Ti", "Ti", "Ti", "Pd", "Pd", "Pd", "Pd", "Pd", "Pd", "Pd", "Pd", "Pd", "Pd", "Pd", "Pd", "Pd", "Pd", "Pd", "Pd", "Pd", "Pd", "Pd", "Pd", "Pd", "Pd", "Pd", "Pd", "Pd", "Pd", "Pd", "Pd", "Pd", "Pd", "Pd", "Pd", "Pd", "Pd", "Pd", "Pd", "Pd", "Pd", "Pd", "Pd", "Pd", "Pd", "Pd", "Pd", "Pd", "Pd", "Pd", "Pd"], "positions_angstrom": [[-11.884, 1.715, 5.5], [-13.369, 4.288, 5.5], [-8.913, 1.715, 5.5], [-10.398, 4.288, 5.5], [-5.942, 1.715, 5.5], [-7.427, 4.288, 5.5], [-2.971, 1.715, 5.5], [-4.456, 4.288, 5.5], [0.0, 1.715, 5.5], [-1.485, 4.288, 5.5], [-10.398, 0.858, 7.725], [-11.884, 3.43, 7.725], [-7.427, 0.858, 7.725], [-8.913, 3.43, 7.725], [-4.456, 0.858, 7.725], [-5.942, 3.43, 7.725], [-1.485, 0.858, 7.725], [-2.971, 3.43, 7.725], [-13.369, 0.858, 7.725], [0.0, 3.43, 7.725], [-11.884, 5.146, 8.906], [-13.369, 2.573, 8.906], [-8.913, 5.146, 8.906], [-10.398, 2.573, 8.906], [-5.942, 5.146, 8.906], [-7.427, 2.573, 8.906], [-2.971, 5.146, 8.906], [-4.456, 2.573, 8.906], [0.0, 5.146, 8.906], [-1.485, 2.573, 8.906], [-11.884, 1.715, 10.068], [-13.369, 4.288, 10.068], [-8.913, 1.715, 10.068], [-10.398, 4.288, 10.068], [-5.942, 1.715, 10.068], [-7.427, 4.288, 10.068], [-2.971, 1.715, 10.068], [-4.456, 4.288, 10.068], [-0.0, 1.715, 10.068], [-1.486, 4.288, 10.068], [-10.398, 0.863, 12.299], [-11.881, 3.434, 12.298], [-7.426, 0.861, 12.299], [-8.911, 3.433, 12.298], [-4.457, 0.861, 12.297], [-5.941, 3.434, 12.299], [-1.486, 0.86, 12.297], [-2.969, 3.436, 12.298], [-13.365, 0.864, 12.298], [-0.001, 3.437, 12.298], [-11.873, 1.713, 14.529], [-13.366, 4.297, 14.532], [-8.911, 1.723, 14.534], [-10.403, 4.289, 14.534], [-5.951, 1.71, 14.53], [-7.414, 4.284, 14.53], [-2.964, 1.716, 14.532], [-4.453, 4.296, 14.533], [0.0, 1.725, 14.531], [-1.49, 4.286, 14.528], [-11.879, 5.139, 15.723], [-13.379, 2.588, 15.684], [-8.917, 5.15, 15.66], [-10.394, 2.585, 15.728], [-5.944, 5.14, 15.728], [-7.423, 2.568, 15.729], [-2.975, 5.159, 15.723], [-4.448, 2.577, 15.661], [0.011, 5.161, 15.688], [-1.487, 2.566, 15.72], [-10.386, 0.866, 16.871], [-11.906, 3.399, 16.852], [-7.459, 0.827, 16.866], [-8.89, 3.463, 16.841], [-4.483, 0.892, 16.847], [-5.908, 3.399, 16.858], [-1.468, 0.826, 16.844], [-2.977, 3.441, 16.867], [-13.344, 0.895, 16.849], [-0.022, 3.467, 16.858], [-14.056, 2.527, 19.033], [-14.105, 5.101, 19.033], [-16.52, 3.976, 18.999], [-19.025, 2.532, 19.027], [-16.582, 6.558, 19.146], [-19.014, 5.067, 19.058], [-21.608, 3.992, 19.053], [-23.996, 2.494, 19.057], [-21.413, 6.568, 19.052], [-23.996, 5.105, 19.028], [-11.57, 3.98, 19.152], [-11.657, 6.542, 19.002], [-12.52, 2.635, 21.398], [-12.538, 5.209, 21.394], [-15.005, 3.884, 21.391], [-17.492, 2.65, 21.399], [-14.991, 6.461, 21.39], [-17.472, 5.212, 21.392], [-19.973, 3.88, 21.374], [-22.425, 2.631, 21.382], [-19.935, 6.452, 21.402], [-22.432, 5.215, 21.392], [-24.875, 3.873, 21.404], [-24.923, 6.444, 21.383], [-10.97, 2.624, 23.688], [-10.97, 5.197, 23.688], [-13.446, 3.91, 23.688], [-15.921, 2.624, 23.688], [-13.446, 6.483, 23.688], [-15.921, 5.197, 23.688], [-18.397, 3.91, 23.688], [-20.873, 2.624, 23.688], [-18.397, 6.483, 23.688], [-20.873, 5.197, 23.688], [-23.349, 3.91, 23.688], [-23.349, 6.483, 23.688], [-14.271, 2.624, 25.935], [-14.271, 5.197, 25.935], [-16.747, 3.91, 25.935], [-19.222, 2.624, 25.935], [-16.747, 6.483, 25.935], [-19.222, 5.197, 25.935], [-21.698, 3.91, 25.935], [-24.174, 2.624, 25.935], [-21.698, 6.483, 25.935], [-24.174, 5.197, 25.935], [-11.795, 3.91, 25.935], [-11.795, 6.483, 25.935]]}, "structure_relaxed_by_DFT": {"cell_angstrom": [[-0.0, 5.146, 0.0], [-14.855, 0.0, 0.0], [0.0, 0.0, 31.435]], "elements": ["Al", "Al", "Al", "Al", "Al", "Al", "Al", "Al", "Al", "Al", "Ti", "Ti", "Ti", "Ti", "Ti", "Ti", "Ti", "Ti", "Ti", "Ti", "N", "N", "N", "N", "N", "N", "N", "N", "N", "N", "Ti", "Ti", "Ti", "Ti", "Ti", "Ti", "Ti", "Ti", "Ti", "Ti", "Al", "Al", "Al", "Al", "Al", "Al", "Al", "Al", "Al", "Al", "Ti", "Ti", "Ti", "Ti", "Ti", "Ti", "Ti", "Ti", "Ti", "Ti", "N", "N", "N", "N", "N", "N", "N", "N", "N", "N", "Ti", "Ti", "Ti", "Ti", "Ti", "Ti", "Ti", "Ti", "Ti", "Ti", "Pd", "Pd", "Pd", "Pd", "Pd", "Pd", "Pd", "Pd", "Pd", "Pd", "Pd", "Pd", "Pd", "Pd", "Pd", "Pd", "Pd", "Pd", "Pd", "Pd", "Pd", "Pd", "Pd", "Pd", "Pd", "Pd", "Pd", "Pd", "Pd", "Pd", "Pd", "Pd", "Pd", "Pd", "Pd", "Pd", "Pd", "Pd", "Pd", "Pd", "Pd", "Pd", "Pd", "Pd", "Pd", "Pd", "Pd", "Pd"], "positions_angstrom": [[-11.884, 1.715, 5.5], [-13.369, 4.288, 5.5], [-8.913, 1.715, 5.5], [-10.398, 4.288, 5.5], [-5.942, 1.715, 5.5], [-7.427, 4.288, 5.5], [-2.971, 1.715, 5.5], [-4.456, 4.288, 5.5], [0.0, 1.715, 5.5], [-1.485, 4.288, 5.5], [-10.398, 0.858, 7.725], [-11.884, 3.43, 7.725], [-7.427, 0.858, 7.725], [-8.913, 3.43, 7.725], [-4.456, 0.858, 7.725], [-5.942, 3.43, 7.725], [-1.485, 0.858, 7.725], [-2.971, 3.43, 7.725], [-13.369, 0.858, 7.725], [0.0, 3.43, 7.725], [-11.884, 5.146, 8.906], [-13.369, 2.573, 8.906], [-8.913, 5.146, 8.906], [-10.398, 2.573, 8.906], [-5.942, 5.146, 8.906], [-7.427, 2.573, 8.906], [-2.971, 5.146, 8.906], [-4.456, 2.573, 8.906], [0.0, 5.146, 8.906], [-1.485, 2.573, 8.906], [-11.884, 1.715, 10.068], [-13.369, 4.288, 10.068], [-8.913, 1.715, 10.068], [-10.398, 4.288, 10.068], [-5.942, 1.715, 10.068], [-7.427, 4.288, 10.068], [-2.971, 1.715, 10.068], [-4.456, 4.288, 10.068], [0.0, 1.715, 10.068], [-1.486, 4.288, 10.068], [-10.394, 0.849, 12.3], [-11.879, 3.42, 12.295], [-7.428, 0.849, 12.301], [-8.91, 3.422, 12.299], [-4.458, 0.85, 12.299], [-5.941, 3.422, 12.3], [-1.487, 0.847, 12.294], [-2.973, 3.422, 12.299], [-13.365, 0.851, 12.295], [-0.002, 3.424, 12.295], [-11.873, 1.697, 14.531], [-13.363, 4.276, 14.532], [-8.91, 1.71, 14.545], [-10.402, 4.268, 14.541], [-5.95, 1.696, 14.54], [-7.417, 4.268, 14.542], [-2.965, 1.697, 14.54], [-4.457, 4.282, 14.544], [-0.003, 1.702, 14.531], [-1.491, 4.27, 14.53], [-11.881, 5.12, 15.705], [-13.383, 2.558, 15.662], [-8.917, 5.133, 15.662], [-10.394, 2.556, 15.72], [-5.943, 5.126, 15.725], [-7.424, 2.555, 15.731], [-2.976, 5.13, 15.713], [-4.445, 2.56, 15.663], [0.017, 5.131, 15.671], [-1.484, 2.548, 15.7], [-10.398, 0.831, 16.883], [-11.914, 3.371, 16.86], [-7.452, 0.816, 16.882], [-8.903, 3.446, 16.867], [-4.47, 0.873, 16.866], [-5.908, 3.386, 16.877], [-1.46, 0.799, 16.854], [-2.96, 3.411, 16.882], [-13.344, 0.867, 16.856], [-0.02, 3.434, 16.858], [-14.01, 2.604, 19.018], [-14.09, 5.174, 19.025], [-16.502, 4.043, 18.981], [-19.04, 2.594, 19.001], [-16.563, 6.633, 19.116], [-18.981, 5.133, 19.075], [-21.552, 3.984, 19.065], [-23.964, 2.555, 19.077], [-21.407, 6.558, 19.049], [-23.925, 5.166, 19.003], [-11.517, 4.057, 19.112], [-11.619, 6.611, 18.989], [-12.504, 2.672, 21.356], [-12.532, 5.242, 21.35], [-14.994, 3.902, 21.355], [-17.485, 2.682, 21.364], [-14.982, 6.483, 21.344], [-17.448, 5.244, 21.356], [-19.962, 3.9, 21.346], [-22.412, 2.643, 21.356], [-19.918, 6.47, 21.37], [-22.419, 5.23, 21.366], [-24.862, 3.888, 21.366], [-24.919, 6.457, 21.35], [-10.992, 2.623, 23.634], [-10.992, 5.196, 23.634], [-13.468, 3.91, 23.634], [-15.944, 2.623, 23.634], [-13.468, 6.482, 23.634], [-15.944, 5.196, 23.634], [-18.42, 3.91, 23.634], [-20.896, 2.623, 23.634], [-18.42, 6.482, 23.634], [-20.896, 5.196, 23.634], [-23.371, 3.91, 23.634], [-23.371, 6.482, 23.634], [-14.294, 2.623, 25.881], [-14.294, 5.196, 25.881], [-16.769, 3.91, 25.881], [-19.245, 2.623, 25.881], [-16.769, 6.482, 25.881], [-19.245, 5.196, 25.881], [-21.721, 3.91, 25.881], [-24.197, 2.623, 25.881], [-21.721, 6.482, 25.881], [-24.197, 5.196, 25.881], [-11.818, 3.91, 25.881], [-11.818, 6.482, 25.881]]}, "work_of_adhesion_is_capped": "The calculated work to part is larger than the metal's own work of cohesion, so the work of adhesion is the latter. The work to part is the interface's, and a margin of under about 0.1 J/m² doesn't settle which would break first.", "notes_on_the_results": {"warnings": ["By PET-MAD's energies of known phases, these two would react, by 0.43 eV an atom. This is their contact before any new phase has grown."]}, "run_times": ["search of a film's placings with PET-MAD (128 atoms): 57 s on 16 vCPUs (AMD EPYC).", "r²SCAN+rVV10 relaxation of a slab, 5 runs (48 to 128 atoms): 26 to 240 s each on 16 vCPUs (AMD EPYC)."]}